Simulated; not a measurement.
{"formula": "Ba2MgGa2P4", "space_group": "C2/m", "property": "point defect", "of": {"defect": "Zn on Ga's site"}, "method": {"name": "HSE06 supercell at one k-point, with the atoms held where r²SCAN left them after a search in PBEsol, and corrected for its size", "program": "VASP 6.6.1, with our DFT code for the band gap and the permittivities, and pydefect 0.10.1 for the correction"}, "notes": ["Charges from +1 to −1 were calculated, in a supercell of 54 atoms whose images lie 10.6 Å apart. There, at one mean-value k-point, away from Γ, VASP relaxed nine defect structures with PBEsol, and then, with r²SCAN, the best at each charge that the defect held. A relaxation stops, often at its first step in the second functional, once it is predicted to gain under 4 meV more in the first or 8 meV in the second, and that gain is counted. One that runs out of steps may have up to 50 meV left. The size correction (after Kumagai and Oba) uses a static permittivity of 18 to 36 by axis.", "This Zn has no valence electron left to give once the defect's charge is −1, so at +1 the further holes are on the host's atoms. Only the nearest neighbours are listed, so longer bonds may be left out."], "values": {"host_band_gap_eV": 0.91, "stable_charges": [1, -1], "transition_levels": [{"charges": "+1/-1", "above_valence_band_eV": 0.56, "below_conduction_band_eV": 0.36}]}, "structure": {"cell": {"a": 15.57, "b": 3.944, "c": 7.37, "beta": 108.85}, "sites": [["Ba", "4i", 0.1223, 0, 0.5443], ["Mg", "2a", 0, 0, 0], ["Ga", "4i", 0.3335, 0, 0.0152], ["P", "4i", 0.214, 0, 0.1839], ["P", "4i", 0.4794, 0, 0.2307]], "relaxed_in": "r²SCAN", "starting_structure": "a calculated one from the Alexandria database"}, "ground_state": {"method": "r²SCAN", "program": "our DFT code", "energy_above_hull_meV_per_atom": 72, "magnetic_order": "none"}, "notes_on_the_results": {"notes": ["VASP then ran HSE06 on two of the defect's structures and on the perfect cell, with the atoms held. Those are the states that were stable in r²SCAN or might become so, and the hybrid hasn't tested any other charge. The valence-band top is the perfect cell's highest level, moved by r²SCAN's step from its k-point to the true top, and the gap of 0.9 eV is HSE06's by our DFT code.", "As the Fermi level rises through the gap, the defect's charge goes from +1 to −1. (+1/−1) lies 0.56 eV above the valence-band top and 0.36 eV below the conduction-band bottom. It takes more than one electron at once (negative U), and there the charge 0 lies 0.35 eV higher by a hydrogen-like estimate.", "Counting from the valence-band top, the study from r²SCAN's energies, in the same gap, has (+1/−1) at 0.54 eV.", "At a charge of −1, it has 4 P at 2.34 to 2.78 Å, where Ga had 4 P at 2.31 to 2.55 Å. At a charge of +1, it has 4 P at 2.37 to 2.71 Å, where Ga had 4 P at 2.31 to 2.55 Å, and two P have formed a bond of 2.33 Å.", "The remaining notes are on the crystal's structure and ground state.", "At its size, the gap in r²SCAN is typically 20 to 40% too narrow, by our tests, and can be under half the real one."], "on_the_method": {"known_error": "Only two deep acceptors' levels were checked, which were 0.06 and 0.13 eV deeper than measured."}}, "run_times": {"this_property": ["Our DFT code, r²SCAN single point (9 atoms, 48 k-points): 11 s on 4 vCPUs (AMD EPYC).", "Our DFT code, HSE06 single point with band energies (9 atoms, 80 k-points, bands at 5 k-points): 2.4 min on 16 vCPUs (AMD EPYC).", "Our DFT code, r²SCAN single point with band energies (9 atoms, 96 k-points, bands at 4 k-points): 13 s on 4 vCPUs (AMD EPYC).", "Our DFT code, r²SCAN DFPT Γ-point phonons, permittivity and Born charges with their ground state (9 atoms, 135 k-points, 450-point k-mesh for the density and further k-points of its own for the field's response): 72 s on 16 vCPUs (AMD EPYC).", "pydefect, finite-size charge corrections, 10 runs: 2 to 3 s each on 4 vCPUs (AMD EPYC), summing to 25 s.", "Its runs, timed or not, include those on the perfect crystal, and the semilocal search for the defect's structures."]}}